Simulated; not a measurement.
{"formula": "Ni5Ir3", "space_group": "P4/mmm", "property": "optical response and colour of a metal", "method": {"name": "r²SCAN", "program": "dft", "known_error": "In our tests on 21 metals, its reflectance near 633 nm missed the measured one by 4 percentage points in the median, but by 19 to 28 in copper, TiN and AuAl₂, and in an earlier test by 38 in VN."}, "notes": ["The spectrum is that of independent particles, without local fields or spin–orbit coupling. The free electrons' damping isn't calculated, but taken as 0.1 eV. The transitions between bands are smeared by 0.1 eV, and their lifetimes, which would smooth peaks and dips, are left out.", "A reflectance is a flat surface's at normal incidence, and the colour is that of its mirror reflection in daylight. They and ε are means over polarisations. The film is free-standing and has that mean ε, and the sunlight is AM1.5G. The sphere is far smaller than the wavelength, and a value for a range is a mean over photon energy.", "These are the figures of the magnetic order that is given, and can change much with that order. The plasma energy and colour can be far off if the moments are false.", "The lowest plasmon is taken as the first energy at which ε₁ rises through zero with an ε₂ under 2, or under 5 if that zero is sharp. The strongest peak of energy loss can lie far higher. Over 8 eV ε₁ often grazes zero, so the plasmon can be many eV wide, and another zero could have counted. Its energy hasn't been tested against measurement.", "The remaining notes are on the crystal's structure and ground state.", "r²SCAN can give a metal moments that are too large, or that the real one lacks, and can choose the wrong order."], "structure": {"cell": {"a": 2.657, "c": 13.689}, "sites": [["Ni", "1a", 0, 0, 0], ["Ni", "2g", 0, 0, 0.2294], ["Ni", "2h", 0.5, 0.5, 0.1137], ["Ir", "1b", 0, 0, 0.5], ["Ir", "2h", 0.5, 0.5, 0.3585]], "relaxed_in": "r²SCAN", "starting_structure": "a calculated one from the Alexandria database"}, "values": {"unscreened_plasma_energy_of_free_electrons_eV": 6.13, "least_unscreened_plasma_energy_over_polarisations_eV": 5.35, "polarisation_of_plasmon_and_onset": "across c", "lowest_plasmon_eV": 21.81, "interband_onset_eV": null, "reflectance_percent": {"450 nm": 72, "550 nm": 72, "633 nm": 74, "650 nm": 74}, "permittivity_at_633_nm": {"ε1": -20, "ε2": 29}, "interband_ε2": {"0.5 eV": 137, "0.75 eV": 84, "1 eV": 63, "1.25 eV": 59, "1.5 eV": 43, "2 eV": 28, "3 eV": 13, "5 eV": 6.1}, "plasmonic_quality_−ε1/ε2_at_633_nm": 0.7, "colour_CIELAB": {"L*": 88, "a*": 1, "b*": 1, "C*": 1}, "sunlight_absorbed_by_an_opaque_piece_percent": 24, "daylight_through_a_10_nm_film_percent": 14, "width_of_hyperbolic_range_eV": 0.0, "absorption_of_a_small_sphere_in_water_um2_per_um3": {"400 to 700 nm": 9.6, "700 to 1350 nm": 2.2}, "mean_interband_ε2_from_800_to_2500_nm": 72}, "ground_state": {"method": "r²SCAN", "program": "dft", "energy_above_hull_meV_per_atom": 75, "magnetic_order": "ferromagnetic"}, "notes_on_the_results": {"notes": ["The free electrons' plasma energy is 6.13 eV (6.5 across c and 5.4 along c). The plasmon is given for light polarised across c, where the crystal conducts best. That polarisation's ε₁ first rises through zero at 8.40 eV, but with an ε₂ of 3.1 that is too damped to count as a plasmon. With such a loss a zero counts only if its width is under a fifth of its energy, and this one's width is 3.30 eV. The lowest zero that is sharp, or has little loss, is the plasmon at 21.81 eV.", "For light polarised across c, the ε₂ of the transitions between bands is already over 1 at 0.3 eV, the lowest energy that is looked at, so no onset is given. A clear window, in which it stays under 1 just above the plasmon, is looked for only where the plasmon lies under 5 eV.", "The absorption of a small sphere of it in water has no strong, clear peak between 0.5 and 5 eV, but rises to 86 μm² per μm³ by 5 eV. The sphere's plasmon needs ε₁ near −3.5 and a small ε₂."]}, "run_times": {"this_property": ["r²SCAN single point with independent-particle optics (8 atoms, 900 k-points, 450-point k-mesh for the optics, 147 bands, k·p interpolation between the k-points, spin-polarised): 4.2 min on 4 vCPUs (AMD EPYC)."]}}